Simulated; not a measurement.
{"formula": "HfIrZnAl", "space_group": "F-43m", "property": "Mössbauer parameters", "of": {"nucleus": "193Ir"}, "method": {"name": "r²SCAN", "program": "dft", "known_error": "In our tests its isomer shifts missed 7 measured ones by 0.12 mm/s on average, of a range of 2.5, but none was in an alloy."}, "notes": ["The parameters are for atoms at rest. They are calculated with harder PAW data than usual. Velocities are for the γ ray of 73 keV.", "The isomer shift is against Ir metal, from the density at the nucleus by a straight line that is fitted to the measured shifts of 7 sites. So few sites make the known error itself unsure, and five of them are complex ions, which we calculated in salts of our own choice.", "The values leave out spin–orbit coupling.", "The remaining notes are on the crystal's structure and ground state.", "In an intermetallic compound, boride, carbide or silicide of a transition metal, the gap in r²SCAN can be too wide as well as too narrow."], "values": {"sites": {"Ir": {"isomer_shift_mm_per_s": 1.12, "quadrupole_splitting_mm_per_s": 0}}}, "structure": {"cell": {"a": 6.303}, "sites": [["Hf", "4a", 0, 0, 0], ["Ir", "4c", 0.25, 0.25, 0.25], ["Zn", "4d", 0.75, 0.75, 0.75], ["Al", "4b", 0.5, 0.5, 0.5]], "relaxed_in": "r²SCAN", "starting_structure": "a calculated one from the Alexandria database"}, "ground_state": {"method": "r²SCAN", "program": "dft", "energy_above_hull_meV_per_atom": 76, "magnetic_order": "none"}, "notes_on_the_results": {"notes": ["By Löwdin's projections, Ir's d orbitals hold 8.09 electrons. These counts move charge from anions to cations, so they compare only between sites with like neighbours, and to about 0.03 electron."]}, "run_times": {"this_property": ["r²SCAN single point with electric field gradients (4 atoms, 9×9×9 k-mesh, 800 eV cutoff): 11 s on 4 vCPUs (AMD EPYC).", "r²SCAN single point (4 atoms, 9×9×9 k-mesh): 6 s on 4 vCPUs (AMD EPYC).", "Together these used 68 vCPU-seconds."]}}